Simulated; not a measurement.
{"material": "amorphous SrO on InAlAs₂", "family": "amorphous insulators on silicon, germanium and other cubic channels", "design": {"channel": "InAlAs2", "host": "Sr", "guest": null, "share": 0.4, "nitrogen": 0}, "what": "one periodic stack of amorphous SrO and InAlAs₂(001), with two interfaces", "formula": "Al24In24Sr69As40O81", "method": "A stack is periodic, with two abrupt interfaces on InAlAs₂(001), and has no native oxide, interlayer, hydrogen or fixed charge. Both of the channel's faces end in Al and In. The insulator has just enough extra anions to take the electrons of the faces' cut bonds. The channel is an unstrained, ordered cell of eight atoms, and not a random alloy. The insulator was melted and quenched between the faces by the learned potential PET-MAD, with every mass set to 25 u, under restraints that keep the channel whole, its back bonds free of anions, the anions apart and the film unpolarised. Then r²SCAN relaxed it for up to about eight steps at one k-point, with the channel's inner planes held, and lined up the two sides by the potentials at their atoms. The insulator's edges are medians over 6 cells of the glass alone, which PET-MAD quenched and r²SCAN relaxed. They are from PBE0 with 1/ε∞ of exact exchange, in one snapshot of PET-MAD's zero-point and 300 K vibrations. The channel's edges are HSE06's at r²SCAN's lattice, with the valence edge raised as spin–orbit coupling raises r²SCAN's. The code is our DFT code, but for the channel's lattice and spin–orbit shift and the glass's ε∞, which are VASP's.", "check_against_measurements": {"summary": "This method failed its check, against internal photoemission from one group on 12 channels and photoemission from seven groups on silicon. Between channels, a change in the insulator's conduction edge over the channel's valence edge was 0.68 eV off (root mean square), where 0.5 was allowed and predicting no change gives 0.70. A change of insulator was 0.69 eV off for electrons, against 0.64, and 0.87 for holes, against 0.92. Without silica, both were about twice as far off as predicting no change. Against internal photoemission, the conduction edges of insulators other than silica lay 0.5 eV too low on silicon, on average, and 0.5 eV too high on germanium. Barriers for holes were 0.7 eV too high on average, and Al₂O₃'s and HfO₂'s on silicon 0.9 to 2.3 eV too high. Nine of the alloy channels weren't compared, SiGe among them. The channel's gap, which the barrier for electrons subtracts, is unchecked, as are the density, the permittivity and the bonds.", "properties": {}}, "caveats": ["The potential feels no long-range field, and it sets where the ions near the interface end up, and so the interface's dipole. Melting eight pairs again in r²SCAN moved their mean barriers by up to 0.7 eV, and the standard errors leave that out.", "A stack has a gap if r²SCAN gives it over 0.3 eV at its one k-point. The others are averaged in, and the mean is unsound if they are the majority.", "By our own rule, a cell is partly crystallised if its cations' strongest Bragg peak is over half a perfect crystal's. Glassy ones have 0.15 to 0.4 of it, and some lie between.", "The hybrid's gaps of these glasses can miss those of real films by about 2 eV either way. Silica's is 9.9 eV against a measured 8.9 (Afanas'ev and Stesmans, 2000)."], "this_stack": {"electron_barrier_ev": 1.434, "hole_barrier_ev": 1.33, "r2scan_gap_at_one_k_point_ev": 1.18}, "mean_of_all_stacks": {"electron_barrier_ev": 1.174, "hole_barrier_ev": 1.589, "percent_with_a_gap": 100.0}, "partly_crystallised": false, "strongest_bragg_peak_of_the_cations": 0.195, "mean_atom_of_the_channel_faces": {"bonds_to_insulator_anions": 2.0, "bonds_to_insulator_cations": 0.0, "bonds_along_the_face": 0.0, "share_with_under_four_bonds": 0.0}, "largest_force_left_ev_angstrom": 0.091, "quench_ps": 13.8, "structure_from_learned_potential": {"lattice_angstrom": [[11.771, 0.0, 0.0], [0.0, 11.771, 0.0], [0.0, 0.0, 40.923]], "sites_fractional": [["Al", 0.9915, 0.9854, 0.3607], ["In", 0.2723, 0.2773, 0.3614], ["Al", 0.0099, 0.5356, 0.3634], ["In", 0.2371, 0.7355, 0.3555], ["Al", 0.5446, 0.0222, 0.3663], ["In", 0.7401, 0.2358, 0.3621], ["Al", 0.4679, 0.4858, 0.3679], ["In", 0.7696, 0.7813, 0.3596], ["As", 0.1094, 0.3809, 0.328], ["As", 0.3999, 0.1321, 0.327], ["As", 0.1173, 0.8809, 0.3217], ["As", 0.391, 0.6213, 0.3248], ["As", 0.6073, 0.3757, 0.329], ["As", 0.8935, 0.1308, 0.3258], ["As", 0.6112, 0.8787, 0.3251], ["As", 0.8803, 0.6302, 0.3243], ["Al", 0.0034, 0.2541, 0.2889], ["In", 0.2589, 0.0095, 0.2876], ["Al", 0.9996, 0.7504, 0.2872], ["In", 0.2479, 0.4986, 0.2887], ["Al", 0.5049, 0.2542, 0.2882], ["In", 0.754, 0.0042, 0.289], ["Al", 0.5011, 0.7505, 0.2882], ["In", 0.7451, 0.497, 0.2894], ["As", 0.1142, 0.125, 0.2517], ["As", 0.3858, 0.375, 0.2517], ["As", 0.1142, 0.625, 0.2517], ["As", 0.3858, 0.875, 0.2517], ["As", 0.6142, 0.125, 0.2517], ["As", 0.8858, 0.375, 0.2517], ["As", 0.6142, 0.625, 0.2517], ["As", 0.8858, 0.875, 0.2517], ["Al", 0.0, 0.0, 0.2157], ["In", 0.25, 0.25, 0.2157], ["Al", 0.0, 0.5, 0.2157], ["In", 0.25, 0.75, 0.2157], ["Al", 0.5, 0.0, 0.2157], ["In", 0.75, 0.25, 0.2157], ["Al", 0.5, 0.5, 0.2157], ["In", 0.75, 0.75, 0.2157], ["As", 0.1142, 0.375, 0.1798], ["As", 0.3858, 0.125, 0.1798], ["As", 0.1142, 0.875, 0.1798], ["As", 0.3858, 0.625, 0.1798], ["As", 0.6142, 0.375, 0.1798], ["As", 0.8858, 0.125, 0.1798], ["As", 0.6142, 0.875, 0.1798], ["As", 0.8858, 0.625, 0.1798], ["Al", 0.0, 0.25, 0.1438], ["In", 0.25, 0.0, 0.1438], ["Al", 0.0, 0.75, 0.1438], ["In", 0.25, 0.5, 0.1438], ["Al", 0.5, 0.25, 0.1438], ["In", 0.75, 0.0, 0.1438], ["Al", 0.5, 0.75, 0.1438], ["In", 0.75, 0.5, 0.1438], ["As", 0.1142, 0.125, 0.1079], ["As", 0.3858, 0.375, 0.1079], ["As", 0.1142, 0.625, 0.1079], ["As", 0.3858, 0.875, 0.1079], ["As", 0.6142, 0.125, 0.1079], ["As", 0.8858, 0.375, 0.1079], ["As", 0.6142, 0.625, 0.1079], ["As", 0.8858, 0.875, 0.1079], ["Al", 0.0082, 0.9929, 0.0711], ["In", 0.2535, 0.2459, 0.0712], ["Al", 0.9991, 0.5018, 0.0721], ["In", 0.2453, 0.7551, 0.072], ["Al", 0.5049, 0.9973, 0.0724], ["In", 0.7502, 0.2499, 0.0715], ["Al", 0.501, 0.4982, 0.0721], ["In", 0.7584, 0.742, 0.0713], ["As", 0.1146, 0.3771, 0.0377], ["As", 0.3967, 0.1217, 0.0354], ["As", 0.1216, 0.8724, 0.0291], ["As", 0.3857, 0.6283, 0.0394], ["As", 0.6113, 0.3746, 0.0334], ["As", 0.8958, 0.123, 0.0382], ["As", 0.6227, 0.871, 0.0369], ["As", 0.8953, 0.6242, 0.032], ["Al", 0.9879, 0.2655, 0.0021], ["In", 0.3004, 0.9718, 0.9977], ["Al", 0.0301, 0.7218, 0.9894], ["In", 0.2368, 0.5214, 0.005], ["Al", 0.5296, 0.2213, 0.9973], ["In", 0.7509, 0.0084, 0.0039], ["Al", 0.4934, 0.7536, 0.0029], ["In", 0.7733, 0.472, 0.9999], ["O", 0.1829, 0.6693, 0.6272], ["O", 0.3733, 0.1362, 0.5762], ["Sr", 0.7085, 0.8988, 0.6299], ["Sr", 0.16, 0.0722, 0.4527], ["Sr", 0.8028, 0.8288, 0.5553], ["O", 0.6607, 0.092, 0.3811], ["O", 0.8099, 0.1484, 0.5495], ["Sr", 0.9573, 0.0854, 0.5854], ["O", 0.5905, 0.7404, 0.7461], ["Sr", 0.0256, 0.8012, 0.4178], ["Sr", 0.8852, 0.8983, 0.9111], ["O", 0.1329, 0.3922, 0.4567], ["Sr", 0.2562, 0.377, 0.8397], ["O", 0.3556, 0.4111, 0.3849], ["Sr", 0.1767, 0.2108, 0.774], ["O", 0.1188, 0.6136, 0.9765], ["O", 0.3144, 0.6245, 0.6981], ["O", 0.1932, 0.9154, 0.4865], ["O", 0.0974, 0.6671, 0.459], ["Sr", 0.4396, 0.3215, 0.7034], ["O", 0.811, 0.0929, 0.6298], ["Sr", 0.4807, 0.7521, 0.6954], ["Sr", 0.3356, 0.5333, 0.7516], ["Sr", 0.9354, 0.5743, 0.5578], ["O", 0.873, 0.3355, 0.9848], ["O", 0.2698, 0.7376, 0.8985], ["Sr", 0.7816, 0.1836, 0.942], ["O", 0.574, 0.7265, 0.8407], ["Sr", 0.7446, 0.518, 0.4009], ["O", 0.5822, 0.3066, 0.5674], ["O", 0.107, 0.1717, 0.5576], ["O", 0.8591, 0.3435, 0.7584], ["O", 0.7311, 0.456, 0.8372], ["Sr", 0.0516, 0.0199, 0.9616], ["O", 0.0983, 0.9633, 0.6452], ["Sr", 0.21, 0.5297, 0.5025], ["O", 0.263, 0.3633, 0.5296], ["Sr", 0.3432, 0.3189, 0.4476], ["O", 0.3693, 0.527, 0.8115], ["O", 0.6632, 0.1105, 0.8973], ["O", 0.5219, 0.8125, 0.4677], ["Sr", 0.0718, 0.8162, 0.5976], ["O", 0.9592, 0.7864, 0.958], ["Sr", 0.3015, 0.7723, 0.4611], ["Sr", 0.7842, 0.147, 0.7466], ["O", 0.98, 0.1662, 0.4638], ["O", 0.4489, 0.9308, 0.8964], ["Sr", 0.787, 0.3173, 0.6405], ["O", 0.3456, 0.1341, 0.4793], ["O", 0.0479, 0.0213, 0.9023], ["Sr", 0.4884, 0.8155, 0.5349], ["O", 0.3151, 0.4629, 0.964], ["O", 0.1174, 0.6511, 0.5453], ["Sr", 0.9372, 0.5281, 0.4704], ["O", 0.412, 0.8499, 0.9809], ["O", 0.8276, 0.225, 0.6944], ["Sr", 0.4696, 0.2675, 0.621], ["Sr", 0.2333, 0.0169, 0.5383], ["Sr", 0.8721, 0.0502, 0.5007], ["O", 0.7128, 0.7876, 0.9059], ["Sr", 0.506, 0.0698, 0.934], ["O", 0.8865, 0.898, 0.3762], ["O", 0.6195, 0.8953, 0.5742], ["O", 0.4682, 0.2629, 0.9608], ["Sr", 0.457, 0.7574, 0.9265], ["Sr", 0.4346, 0.2565, 0.5241], ["O", 0.4658, 0.9676, 0.3979], ["O", 0.067, 0.3077, 0.8227], ["Sr", 0.9804, 0.3374, 0.7108], ["O", 0.3806, 0.4687, 0.606], ["O", 0.0826, 0.1492, 0.7172], ["Sr", 0.7028, 0.3995, 0.7167], ["O", 0.2363, 0.1948, 0.4049], ["Sr", 0.2379, 0.2896, 0.5827], ["Sr", 0.8267, 0.0413, 0.4226], ["Sr", 0.2436, 0.9363, 0.8977], ["O", 0.8703, 0.2941, 0.8984], ["Sr", 0.4744, 0.2976, 0.7809], ["Sr", 0.9062, 0.42, 0.8073], ["Sr", 0.2541, 0.269, 0.9507], ["Sr", 0.5315, 0.5461, 0.4803], ["O", 0.3194, 0.8522, 0.5676], ["O", 0.7239, 0.7326, 0.406], ["Sr", 0.6367, 0.1028, 0.5784], ["O", 0.9387, 0.4214, 0.5199], ["O", 0.4785, 0.6185, 0.5379], ["Sr", 0.9544, 0.4212, 0.9346], ["Sr", 0.6706, 0.6049, 0.8769], ["Sr", 0.7052, 0.2848, 0.8675], ["Sr", 0.2276, 0.0921, 0.677], ["Sr", 0.5579, 0.5036, 0.5801], ["Sr", 0.2908, 0.6439, 0.5758], ["O", 0.9835, 0.9246, 0.5502], ["Sr", 0.7082, 0.2949, 0.4599], ["O", 0.2661, 0.043, 0.952], ["O", 0.2687, 0.8002, 0.4026], ["O", 0.5242, 0.3437, 0.4768], ["Sr", 0.0778, 0.2826, 0.5083], ["O", 0.634, 0.1263, 0.9846], ["Sr", 0.8044, 0.611, 0.64], ["O", 0.9001, 0.8861, 0.4597], ["O", 0.3542, 0.9079, 0.6732], ["Sr", 0.5136, 0.7564, 0.406], ["O", 0.3006, 0.3364, 0.748], ["O", 0.7365, 0.5186, 0.4579], ["O", 0.8367, 0.9996, 0.9599], ["O", 0.3282, 0.2195, 0.8156], ["O", 0.7601, 0.5172, 0.9504], ["Sr", 0.7432, 0.7548, 0.4655], ["Sr", 0.6111, 0.9111, 0.8658], ["O", 0.062, 0.2202, 0.9685], ["Sr", 0.6468, 0.1174, 0.6811], ["O", 0.1054, 0.6404, 0.3741], ["Sr", 0.0172, 0.2875, 0.4158], ["Sr", 0.583, 0.6079, 0.7888], ["O", 0.6015, 0.3251, 0.6651], ["Sr", 0.5166, 0.476, 0.9531], ["Sr", 0.044, 0.2184, 0.877], ["O", 0.4832, 0.565, 0.9017], ["Sr", 0.3963, 0.9633, 0.6129], ["O", 0.1516, 0.3737, 0.9044], ["O", 0.8626, 0.4706, 0.6792], ["Sr", 0.3908, 0.6617, 0.8535], ["O", 0.8487, 0.6917, 0.5149], ["Sr", 0.2676, 0.5022, 0.652], ["O", 0.7835, 0.9787, 0.7108], ["Sr", 0.7737, 0.3426, 0.5475], ["Sr", 0.7529, 0.72, 0.96], ["O", 0.6996, 0.0876, 0.4676], ["Sr", 0.5113, 0.0267, 0.4559], ["O", 0.3023, 0.2776, 0.6583], ["O", 0.066, 0.014, 0.3964], ["O", 0.8017, 0.2814, 0.4072], ["O", 0.545, 0.5586, 0.3956], ["Sr", 0.2694, 0.0002, 0.3818], ["Sr", 0.038, 0.7955, 0.5046], ["Sr", 0.9369, 0.0533, 0.6778], ["O", 0.7826, 0.473, 0.5951], ["O", 0.554, 0.0685, 0.6323], ["O", 0.562, 0.6701, 0.9749], ["O", 0.5285, 0.4646, 0.7475], ["Sr", 0.198, 0.5421, 0.4204], ["O", 0.9602, 0.4854, 0.4001], ["O", 0.3456, 0.5693, 0.4597], ["Sr", 0.2183, 0.565, 0.9227], ["Sr", 0.1975, 0.7884, 0.6729], ["Sr", 0.7531, 0.7862, 0.7184], ["O", 0.5921, 0.2104, 0.7367], ["O", 0.8706, 0.7632, 0.6056], ["O", 0.6699, 0.7438, 0.6674]]}, "structure_after_r2scan": {"lattice_angstrom": [[11.771, 0.0, 0.0], [0.0, 11.771, 0.0], [0.0, 0.0, 40.923]], "sites_fractional": [["Al", 0.9875, 0.9772, 0.3599], ["In", 0.2651, 0.2719, 0.3619], ["Al", 0.0055, 0.5307, 0.3606], ["In", 0.2332, 0.7282, 0.3556], ["Al", 0.5387, 0.0187, 0.3642], ["In", 0.7347, 0.2325, 0.3602], ["Al", 0.4607, 0.4823, 0.3664], ["In", 0.7632, 0.7737, 0.359], ["As", 0.1076, 0.3762, 0.3266], ["As", 0.3944, 0.1307, 0.3266], ["As", 0.1163, 0.876, 0.3213], ["As", 0.3881, 0.6203, 0.3237], ["As", 0.6028, 0.3729, 0.3276], ["As", 0.8932, 0.1287, 0.3255], ["As", 0.6083, 0.8744, 0.3239], ["As", 0.8776, 0.6295, 0.3226], ["Al", 0.0017, 0.2516, 0.2885], ["In", 0.2567, 0.0068, 0.2881], ["Al", 0.9983, 0.7491, 0.287], ["In", 0.2461, 0.4962, 0.2889], ["Al", 0.5014, 0.2513, 0.288], ["In", 0.7524, 0.0019, 0.2896], ["Al", 0.4987, 0.7484, 0.2879], ["In", 0.7425, 0.4945, 0.2894], ["As", 0.1142, 0.125, 0.2517], ["As", 0.3858, 0.375, 0.2517], ["As", 0.1142, 0.625, 0.2517], ["As", 0.3858, 0.875, 0.2517], ["As", 0.6142, 0.125, 0.2517], ["As", 0.8858, 0.375, 0.2517], ["As", 0.6142, 0.625, 0.2517], ["As", 0.8858, 0.875, 0.2517], ["Al", 0.0, 0.0, 0.2157], ["In", 0.25, 0.25, 0.2157], ["Al", 0.0, 0.5, 0.2157], ["In", 0.25, 0.75, 0.2157], ["Al", 0.5, 0.0, 0.2157], ["In", 0.75, 0.25, 0.2157], ["Al", 0.5, 0.5, 0.2157], ["In", 0.75, 0.75, 0.2157], ["As", 0.1142, 0.375, 0.1798], ["As", 0.3858, 0.125, 0.1798], ["As", 0.1142, 0.875, 0.1798], ["As", 0.3858, 0.625, 0.1798], ["As", 0.6142, 0.375, 0.1798], ["As", 0.8858, 0.125, 0.1798], ["As", 0.6142, 0.875, 0.1798], ["As", 0.8858, 0.625, 0.1798], ["Al", 0.0, 0.25, 0.1438], ["In", 0.25, 0.0, 0.1438], ["Al", 0.0, 0.75, 0.1438], ["In", 0.25, 0.5, 0.1438], ["Al", 0.5, 0.25, 0.1438], ["In", 0.75, 0.0, 0.1438], ["Al", 0.5, 0.75, 0.1438], ["In", 0.75, 0.5, 0.1438], ["As", 0.1142, 0.125, 0.1079], ["As", 0.3858, 0.375, 0.1079], ["As", 0.1142, 0.625, 0.1079], ["As", 0.3858, 0.875, 0.1079], ["As", 0.6142, 0.125, 0.1079], ["As", 0.8858, 0.375, 0.1079], ["As", 0.6142, 0.625, 0.1079], ["As", 0.8858, 0.875, 0.1079], ["Al", 0.0057, 0.9944, 0.0706], ["In", 0.2508, 0.2483, 0.0713], ["Al", 0.998, 0.5024, 0.0715], ["In", 0.2433, 0.7567, 0.0717], ["Al", 0.5022, 0.9992, 0.0718], ["In", 0.7484, 0.2517, 0.0714], ["Al", 0.4982, 0.5004, 0.0718], ["In", 0.7556, 0.7446, 0.0711], ["As", 0.1111, 0.3764, 0.0365], ["As", 0.3912, 0.1239, 0.035], ["As", 0.1151, 0.8717, 0.0286], ["As", 0.3819, 0.6293, 0.0384], ["As", 0.6062, 0.374, 0.0334], ["As", 0.8925, 0.1246, 0.0373], ["As", 0.6178, 0.871, 0.0359], ["As", 0.8904, 0.6247, 0.0315], ["Al", 0.9799, 0.2688, 0.0007], ["In", 0.29, 0.9761, 0.9972], ["Al", 0.0211, 0.7218, 0.9886], ["In", 0.2305, 0.5241, 0.0036], ["Al", 0.5225, 0.2239, 0.9966], ["In", 0.744, 0.0121, 0.003], ["Al", 0.4845, 0.7583, 0.0015], ["In", 0.7651, 0.4738, 0.9994], ["O", 0.1671, 0.6654, 0.624], ["O", 0.3597, 0.1305, 0.574], ["Sr", 0.6904, 0.8973, 0.6277], ["Sr", 0.1407, 0.0661, 0.4517], ["Sr", 0.7823, 0.7994, 0.5542], ["O", 0.6567, 0.088, 0.3776], ["O", 0.8005, 0.1587, 0.5447], ["Sr", 0.9391, 0.0795, 0.581], ["O", 0.5697, 0.7295, 0.7431], ["Sr", 0.0127, 0.793, 0.4184], ["Sr", 0.8779, 0.8971, 0.9106], ["O", 0.1096, 0.3783, 0.4564], ["Sr", 0.2318, 0.3823, 0.8373], ["O", 0.3465, 0.4092, 0.3826], ["Sr", 0.1517, 0.21, 0.7724], ["O", 0.1111, 0.6152, 0.9752], ["O", 0.2931, 0.6178, 0.695], ["O", 0.1745, 0.9037, 0.4819], ["O", 0.083, 0.6553, 0.458], ["Sr", 0.413, 0.3167, 0.7011], ["O", 0.7949, 0.0902, 0.6253], ["Sr", 0.4585, 0.7482, 0.6929], ["Sr", 0.3127, 0.5303, 0.7491], ["Sr", 0.9322, 0.5669, 0.5612], ["O", 0.8634, 0.3374, 0.9838], ["O", 0.2515, 0.7415, 0.8957], ["Sr", 0.7675, 0.185, 0.941], ["O", 0.5566, 0.7322, 0.8385], ["Sr", 0.738, 0.507, 0.401], ["O", 0.5707, 0.3005, 0.5677], ["O", 0.0982, 0.151, 0.5543], ["O", 0.8357, 0.332, 0.7567], ["O", 0.7049, 0.4565, 0.8346], ["Sr", 0.041, 0.025, 0.9609], ["O", 0.0741, 0.9508, 0.6446], ["Sr", 0.1842, 0.5134, 0.5023], ["O", 0.2497, 0.3419, 0.5242], ["Sr", 0.3223, 0.3091, 0.4525], ["O", 0.3426, 0.5348, 0.8092], ["O", 0.6434, 0.1155, 0.8961], ["O", 0.5082, 0.7975, 0.4661], ["Sr", 0.051, 0.814, 0.5966], ["O", 0.9494, 0.7853, 0.9571], ["Sr", 0.286, 0.7542, 0.461], ["Sr", 0.762, 0.1398, 0.7443], ["O", 0.9545, 0.1524, 0.4613], ["O", 0.4347, 0.9317, 0.896], ["Sr", 0.7637, 0.31, 0.6385], ["O", 0.3314, 0.1171, 0.4809], ["O", 0.0352, 0.0252, 0.9009], ["Sr", 0.4819, 0.8082, 0.5326], ["O", 0.3064, 0.4674, 0.9619], ["O", 0.1081, 0.6479, 0.5438], ["Sr", 0.9195, 0.5227, 0.4739], ["O", 0.4035, 0.8565, 0.9797], ["O", 0.8029, 0.2174, 0.6923], ["Sr", 0.4493, 0.2561, 0.619], ["Sr", 0.2358, 0.0139, 0.5331], ["Sr", 0.8485, 0.036, 0.4996], ["O", 0.705, 0.7893, 0.9033], ["Sr", 0.4911, 0.069, 0.9347], ["O", 0.8801, 0.8914, 0.3743], ["O", 0.6124, 0.8939, 0.5708], ["O", 0.4614, 0.2667, 0.96], ["Sr", 0.4372, 0.7582, 0.9254], ["Sr", 0.4279, 0.2449, 0.5245], ["O", 0.4632, 0.9623, 0.3963], ["O", 0.0453, 0.3074, 0.8208], ["Sr", 0.9574, 0.3287, 0.7093], ["O", 0.3548, 0.457, 0.6022], ["O", 0.0604, 0.1433, 0.7151], ["Sr", 0.6783, 0.3911, 0.7151], ["O", 0.2271, 0.1899, 0.405], ["Sr", 0.2208, 0.281, 0.5788], ["Sr", 0.8129, 0.0283, 0.4215], ["Sr", 0.2301, 0.9408, 0.8969], ["O", 0.8516, 0.2995, 0.897], ["Sr", 0.4501, 0.2918, 0.7782], ["Sr", 0.8784, 0.4091, 0.8058], ["Sr", 0.2444, 0.2741, 0.9494], ["Sr", 0.5158, 0.5342, 0.4805], ["O", 0.3147, 0.8477, 0.5633], ["O", 0.7193, 0.7236, 0.4051], ["Sr", 0.6344, 0.101, 0.5772], ["O", 0.9396, 0.4175, 0.523], ["O", 0.4774, 0.6112, 0.5378], ["Sr", 0.9416, 0.4229, 0.9338], ["Sr", 0.6539, 0.6109, 0.874], ["Sr", 0.6765, 0.2978, 0.8701], ["Sr", 0.2047, 0.0834, 0.6749], ["Sr", 0.5413, 0.4951, 0.5815], ["Sr", 0.2799, 0.6438, 0.5742], ["O", 0.947, 0.9125, 0.5478], ["Sr", 0.6909, 0.2799, 0.4579], ["O", 0.2551, 0.0468, 0.9512], ["O", 0.2734, 0.7898, 0.4018], ["O", 0.5109, 0.3314, 0.4765], ["Sr", 0.0537, 0.2652, 0.5072], ["O", 0.6249, 0.1271, 0.9835], ["Sr", 0.781, 0.6038, 0.6396], ["O", 0.8831, 0.8732, 0.4583], ["O", 0.3334, 0.904, 0.6698], ["Sr", 0.5043, 0.7504, 0.405], ["O", 0.275, 0.3337, 0.7457], ["O", 0.7231, 0.506, 0.4582], ["O", 0.8256, 0.0014, 0.958], ["O", 0.3035, 0.223, 0.8139], ["O", 0.7464, 0.5177, 0.9498], ["Sr", 0.7298, 0.7398, 0.4646], ["Sr", 0.5973, 0.9149, 0.8658], ["O", 0.0514, 0.2256, 0.9661], ["Sr", 0.6204, 0.1108, 0.6801], ["O", 0.1011, 0.6334, 0.3729], ["Sr", 0.9987, 0.2806, 0.4149], ["Sr", 0.5575, 0.6035, 0.7869], ["O", 0.5774, 0.3176, 0.6634], ["Sr", 0.5078, 0.4804, 0.9522], ["Sr", 0.0256, 0.2214, 0.8759], ["O", 0.4696, 0.5702, 0.8995], ["Sr", 0.3814, 0.9583, 0.6101], ["O", 0.1355, 0.3798, 0.9021], ["O", 0.8382, 0.463, 0.6785], ["Sr", 0.3732, 0.6673, 0.8515], ["O", 0.8427, 0.6703, 0.5128], ["Sr", 0.2447, 0.4943, 0.6489], ["O", 0.759, 0.9726, 0.7075], ["Sr", 0.7564, 0.3506, 0.5443], ["Sr", 0.7414, 0.7212, 0.9585], ["O", 0.681, 0.0731, 0.4648], ["Sr", 0.4938, 0.0124, 0.4556], ["O", 0.282, 0.2676, 0.6557], ["O", 0.0606, 0.0033, 0.3959], ["O", 0.7858, 0.2829, 0.4055], ["O", 0.5398, 0.5539, 0.3937], ["Sr", 0.2651, 0.993, 0.3832], ["Sr", 0.0235, 0.7877, 0.5041], ["Sr", 0.914, 0.0482, 0.675], ["O", 0.7651, 0.4686, 0.5942], ["O", 0.5408, 0.0592, 0.6296], ["O", 0.5493, 0.6755, 0.9724], ["O", 0.5033, 0.4579, 0.7459], ["Sr", 0.1799, 0.5268, 0.4204], ["O", 0.9526, 0.4759, 0.3961], ["O", 0.3262, 0.5485, 0.4608], ["Sr", 0.2054, 0.5677, 0.9212], ["Sr", 0.1778, 0.7816, 0.6704], ["Sr", 0.7296, 0.7809, 0.7156], ["O", 0.568, 0.2039, 0.7345], ["O", 0.8595, 0.7438, 0.604], ["O", 0.6466, 0.742, 0.6645]]}, "definitions": "The barrier for holes is the channel's valence edge less the insulator's, and that for electrons is the insulator's conduction edge less the channel's. By our own rule, the glass's valence edge passes over one filled level for every 20 anions, which in oxides usually puts it 0.2 to 0.7 eV under the highest, and with nitrogen can put it further. Its conduction edge passes over up to as many empty levels that are spread over fewer than ten atoms.", "run_times": ["r²SCAN and HSE06 on the channel's crystal in our DFT code (8 atoms): 322 s on 16 vCPUs (Intel Xeon).", "melt, quench and vibrations of the glass with PET-MAD, 6 runs (100 atoms): 852 to 1,405 s each on 4 vCPUs (AMD EPYC, Intel Xeon).", "r²SCAN relaxation of the glass in our DFT code, 6 runs (100 atoms): 129 to 1,080 s each on 16 vCPUs (AMD EPYC, Intel Xeon).", "levels of the glass in our DFT code, once with HSE06 and twice with dielectric-dependent PBE0, 6 runs (100 atoms): 289 to 394 s each on 16 vCPUs (AMD EPYC, Intel Xeon).", "melt and quench of the insulator on the channel with PET-MAD, 10 runs (238 atoms): 658 to 1,352 s each on 16 vCPUs (AMD EPYC, Intel Xeon).", "r²SCAN relaxation of the stack in our DFT code, 10 runs (238 atoms): 354 to 1,083 s each on 16 vCPUs (AMD EPYC, Intel Xeon)."]}